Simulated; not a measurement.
{"formula": "HfSiO4", "space_group": "I4_1/amd", "property": "a dopant's or impurity's charge states, levels and formation energy", "of": {"defect": "interstitial P"}, "series": ["Guests between the atoms in HfSiO4 (I4_1/amd)", "P between the atoms in different crystals"], "results": {"r²SCAN": {"method": {"name": "r²SCAN supercell at one k-point, searched from several starting structures in PBEsol, with more supplied afterwards, corrected for its size, and set against HSE06's band edges, with the energies of the states that are stable or nearly so from a larger supercell of 252 atoms", "program": "VASP 6.6.1 for the supercells and the alignment of the band edges, and our DFT code for the host's permittivities, gap in HSE06 and competing phases, with our own scripts for the search, the relaxations and the size correction", "known_error": "As it's run here, against 10 measured levels of interstitials (all in Si or Ge), this method was 0.08 eV off on average, or 7% of the gap (18% at worst), where guessing mid-gap is 27% off. Any that it didn't find in the gap (2) count as at its edge. That passed our mark. The tests of the method as it's run here weren't blind: the calculation, and our rules for which values count, were refined after results on those cases had been seen, though nothing was fitted to them. Formation energies were checked only for 8 interstitial 3d metals in Si, and were 0.43 eV (16%) from measured ones on average, and mostly too low.", "formation_energies": "They are VASP's, all lowered by 0.03 eV, which is our DFT code's difference from it on single points at a charge of +3, each with its own elements. That is because VASP's PAW files here are lighter. At a charge of −1 the shifted energy still lies about 0.12 eV below our DFT code's."}, "values": {"host_band_gap_in_HSE06_eV": 7.25, "stable_charges": [5, 3, 1, -1, -3, -5], "further_charges_may_be_stable": true, "transition_levels": [{"charges": "+5/+3", "above_valence_band_eV": 2.9, "below_conduction_band_eV": 4.35}, {"charges": "+3/+1", "above_valence_band_eV": 3.7, "below_conduction_band_eV": 3.54}, {"charges": "+1/-1", "above_valence_band_eV": 4.07, "below_conduction_band_eV": 3.18}, {"charges": "-1/-3", "above_valence_band_eV": 5.37, "below_conduction_band_eV": 1.87}, {"charges": "-3/-5", "above_valence_band_eV": 7.02, "below_conduction_band_eV": 0.23}], "formation_energy_with_fermi_level_at_valence_band_top_eV": {"+5": -9.98, "+4": -6.17, "+3": -4.19, "+2": -0.22, "+1": 3.22, "0": 7.67, "-1": 11.35, "-2": 17.36, "-3": 22.09, "-4": 29.13, "-5": 36.13}, "formation_energy_with_fermi_level_in_mid_gap_eV": 6.68, "growth_for_these_energies": {"favours_the_defect": "most", "chemical_potentials_from_elements_at_0_K_eV": {"P": 0.0}, "in_equilibrium_with": ["elemental P"]}, "capture_of_a_carrier": {"charge_before": -1, "captures": "hole", "zero_phonon_line_eV": 3.68, "relaxation_energy_eV": 1.55, "mean_phonon_energy_meV": null, "huang_rhys_factor": null, "classical_barrier_to_nonradiative_capture_eV": null, "emission_peak_if_radiative_eV": 2.13, "emission_width_at_300_K_eV": null}}, "bader_charges": {"method": "Bader's partition of r²SCAN's density in our DFT code, on VASP's structures and spins, in units of e. They are usually much smaller than formal charges.", "by_the_cell's_charge": {"+5": {"guest": 3.89, "nearest_neighbours": [{"element": "O", "count": 4, "mean_charge": -1.57, "in_the_perfect_crystal": -1.53}]}, "+3": {"guest": 2.29, "nearest_neighbours": [{"element": "O", "count": 3, "mean_charge": -1.53, "in_the_perfect_crystal": -1.53}]}, "+1": {"guest": 0.95, "nearest_neighbours": [{"element": "O", "count": 2, "mean_charge": -1.48, "in_the_perfect_crystal": -1.53}]}, "−1": {"guest": -0.36, "nearest_neighbours": [{"element": "O", "count": 1, "mean_charge": -1.55, "in_the_perfect_crystal": -1.53}]}, "−3": {"guest": -1.67, "nearest_neighbours": [{"element": "Hf", "count": 3, "mean_charge": 2.67, "in_the_perfect_crystal": 2.81}, {"element": "Si", "count": 2, "mean_charge": 3.2, "in_the_perfect_crystal": 3.32}, {"element": "O", "count": 1, "mean_charge": -1.56, "in_the_perfect_crystal": -1.53}]}, "−5": {"guest": -1.9, "nearest_neighbours": [{"element": "Hf", "count": 3, "mean_charge": 2.55, "in_the_perfect_crystal": 2.81}, {"element": "Si", "count": 2, "mean_charge": 2.98, "in_the_perfect_crystal": 3.32}]}}}, "second_code": {"method": "Our DFT code repeated the stable states in r²SCAN as single points on VASP's structures and spins, with its own PAW files and its own energies of the elements. It then searched each for a lower electronic state, with the spin free and the atoms held. The structures, the band edges, any change in a larger supercell and any hydrogen-like estimate are taken from the first calculation, so those aren't checked.", "levels_above_valence_band": {"(+5/+3)": {"VASP_eV": 2.9, "dft_eV": 2.95, "difference_as_percent_of_the_gap": 0.7}, "(+3/+1)": {"VASP_eV": 3.7, "dft_eV": 3.75, "difference_as_percent_of_the_gap": 0.6}, "(+1/−1)": {"VASP_eV": 4.07, "dft_eV": 4.08, "difference_as_percent_of_the_gap": 0.2}, "(−1/−3)": {"VASP_eV": 5.37, "dft_eV": 5.35, "difference_as_percent_of_the_gap": -0.3}, "(−3/−5)": {"VASP_eV": 7.02, "dft_eV": 7.03, "difference_as_percent_of_the_gap": 0.1}}, "formation_energy_from_the_elements_in_mid_gap": {"VASP_eV": 6.71, "dft_eV": 6.68, "difference_as_percent": -0.4}, "search_by_charge": {"+5": "It found no state more than 0.05 eV lower.", "+3": "It found no state more than 0.05 eV lower.", "+1": "It found no state more than 0.05 eV lower.", "−1": "It found no state more than 0.05 eV lower.", "−3": "It found no state more than 0.05 eV lower.", "−5": "It found no state more than 0.05 eV lower."}}, "g0w0": {"method": "Our DFT code ran G₀W₀ from r²SCAN, without spin–orbit coupling, on the host's own cell, with a k-mesh of 3×3×3, and on the defect's closed shells, with the supercell's 96 sites and one k-point. A closed shell's quasiparticle gives the level with the atoms held, and our own code corrects that for the cell's size, taking its charge as a point. VASP's energy of the relaxation that follows is added where an electron leaves, and subtracted where one arrives. A level that takes several electrons at once is the mean of its steps. These levels weren't converged in the cell's size or checked against measurements, and a d or f level can depend strongly on the functional from which G₀W₀ starts.", "host's_gap_eV": 8.12, "levels": {"(+5/+3)": {"r²SCAN's_level_as_percent_of_HSE06's_gap": 40, "G₀W₀'s_level_above_its_valence_band_eV": 3.35, "as_percent_of_its_gap": 41, "steps": [{"from_charge": 5, "to_charge": 4, "G₀W₀'s_level_with_the_atoms_held_eV": 6.46, "r²SCAN's_relaxation_energy_eV": 2.1, "change_in_a_larger_supercell_eV": 0.16}, {"from_charge": 3, "to_charge": 4, "G₀W₀'s_level_with_the_atoms_held_eV": 0.59, "r²SCAN's_relaxation_energy_eV": 1.58}]}, "(+3/+1)": {"r²SCAN's_level_as_percent_of_HSE06's_gap": 51, "G₀W₀'s_level_above_its_valence_band_eV": 4.22, "as_percent_of_its_gap": 52, "steps": [{"from_charge": 3, "to_charge": 2, "G₀W₀'s_level_with_the_atoms_held_eV": 6.91, "r²SCAN's_relaxation_energy_eV": 2.08, "change_in_a_larger_supercell_eV": -0.14}, {"from_charge": 1, "to_charge": 2, "G₀W₀'s_level_with_the_atoms_held_eV": 2.5, "r²SCAN's_relaxation_energy_eV": 1.34, "change_in_a_larger_supercell_eV": -0.09}]}, "(−1/−3)": {"r²SCAN's_level_as_percent_of_HSE06's_gap": 74, "G₀W₀'s_level_above_its_valence_band_eV": 5.88, "as_percent_of_its_gap": 73, "steps": [{"from_charge": -1, "to_charge": -2, "G₀W₀'s_level_with_the_atoms_held_eV": 7.69, "r²SCAN's_relaxation_energy_eV": 1.31, "change_in_a_larger_supercell_eV": 0.27, "doubt": "The guest has a host atom's site at a charge of −1 but not at −2, so this relaxation energy includes that rearrangement."}, {"from_charge": -3, "to_charge": -2, "G₀W₀'s_level_with_the_atoms_held_eV": 3.72, "r²SCAN's_relaxation_energy_eV": 1.51, "change_in_a_larger_supercell_eV": -0.11}]}, "(−3/−5)": {"r²SCAN's_level_as_percent_of_HSE06's_gap": 97, "G₀W₀'s_level_above_its_valence_band_eV": 7.69, "as_percent_of_its_gap": 95, "steps": [{"from_charge": -3, "to_charge": -4, "G₀W₀'s_level_with_the_atoms_held_eV": 8.33, "r²SCAN's_relaxation_energy_eV": 0.58, "change_in_a_larger_supercell_eV": 0.01}, {"from_charge": -5, "to_charge": -4, "G₀W₀'s_level_with_the_atoms_held_eV": 7.01, "r²SCAN's_relaxation_energy_eV": 0.81, "change_in_a_larger_supercell_eV": -0.2}]}}}}, "HSE06": {"method": {"name": "HSE06 supercell at one k-point, with the atoms relaxed from where r²SCAN left them after a search in PBEsol, and from the structures that were supplied afterwards, and corrected for its size, with r²SCAN's changes of energy in a larger supercell of 252 atoms", "program": "Our DFT code, after the semilocal runs in VASP 6.6.1, with our own scripts for the search, the relaxations and the size correction", "known_error": "As it's run here, against 9 measured levels of interstitials (all in Si or Ge), this method was 0.13 eV off on average, or 12% of the gap (28% at worst), where guessing mid-gap is 26% off. Any that it didn't find in the gap (2) count as at its edge. That missed our pass mark, since it lacked over a fifth of the levels. It gave no value for 1 more. The tests of the method as it's run here weren't blind: the calculation, and our rules for which values count, were refined after results on those cases had been seen, though nothing was fitted to them."}, "values": {"host_band_gap_eV": 7.25, "stable_charges": [5, 3, 1, -1, -3, -5], "further_charges_may_be_stable": true, "transition_levels": [{"charges": "+5/+3", "above_valence_band_eV": 3.01, "below_conduction_band_eV": 4.23}, {"charges": "+3/+1", "above_valence_band_eV": 3.77, "below_conduction_band_eV": 3.48}, {"charges": "+1/-1", "above_valence_band_eV": 4.18, "below_conduction_band_eV": 3.06}, {"charges": "-1/-3", "above_valence_band_eV": 5.42, "below_conduction_band_eV": 1.82}, {"charges": "-3/-5", "above_valence_band_eV": 7.1, "below_conduction_band_eV": 0.14}]}}, "DD-RSH-CAM": {"method": {"name": "DD-RSH-CAM supercell at one k-point, with the atoms relaxed from where r²SCAN left them after a search in PBEsol, and from the structures that were supplied afterwards, and corrected for its size, with r²SCAN's changes of energy in a larger supercell of 252 atoms", "program": "Our DFT code, after the semilocal runs in VASP 6.6.1, with our own scripts for the search, the relaxations and the size correction", "known_error": "As it's run here, against 9 measured levels of interstitials (all in Si or Ge), this method was 0.23 eV off on average, or 20% of the gap (54% at worst), and mostly too high, where guessing mid-gap is 26% off. Any that it didn't find in the gap (2) count as at its edge. That missed our pass mark, since it lacked over a fifth of the levels. It gave no value for 1 more. The tests of the method as it's run here weren't blind: the calculation, and our rules for which values count, were refined after results on those cases had been seen, though nothing was fitted to them."}, "values": {"host_band_gap_eV": 8.89, "stable_charges": [5, 3, 1, -1, -3, -5], "further_charges_may_be_stable": true, "transition_levels": [{"charges": "+5/+3", "above_valence_band_eV": 4.3, "below_conduction_band_eV": 4.59}, {"charges": "+3/+1", "above_valence_band_eV": 4.93, "below_conduction_band_eV": 3.96}, {"charges": "+1/-1", "above_valence_band_eV": 5.31, "below_conduction_band_eV": 3.58}, {"charges": "-1/-3", "above_valence_band_eV": 6.68, "below_conduction_band_eV": 2.21}, {"charges": "-3/-5", "above_valence_band_eV": 8.3, "below_conduction_band_eV": 0.59}]}}}, "agreement": "The functionals r²SCAN, HSE06 and DD-RSH-CAM agree that this defect can turn positive (a donor level) or negative (an acceptor level), and that it is stable at a charge of +5, +3, +1, −1, −3 and −5. A level counts here however deep it is, and needn't dope the crystal. Further charges may be stable in each. Of the levels that can be compared, (+5/+3) differs most: r²SCAN, HSE06 and DD-RSH-CAM put it 40%, 42% and 48% of the way up their gaps, and differ by 8% of the gap. These results aren't independent: they share the structures that were supplied, the hybrids otherwise start from r²SCAN's structures and spins, or from each other's, and try no other charge, and r²SCAN takes HSE06's band edges.", "formation_energy_from_the_elements_in_mid_gap": {"about": "The guest comes from its element at 0 K, and any atom that it replaces returns to its own, so no compound limits their chemical potentials. The Fermi level is in the middle of HSE06's gap, and each method has its own lowest charge there. The elements have r²SCAN's structures and magnetic orders in each method, but for weak moments and moves worth under 0.05 eV, and any change that r²SCAN found in a larger supercell is added in each. Unless it's noted otherwise, the r²SCAN and rev-vdW-DF2 values are VASP's, shifted by our DFT code's difference from it on single points in r²SCAN. The HSE06 value comes from the same code and supercells as its levels, with no dispersion forces. The rev-vdW-DF2 value comes from single points in VASP on r²SCAN's structures and spins, at each charge within 0.5 eV of the lowest in r²SCAN. HSE06's and rev-vdW-DF2's formation energies haven't been checked against measurements. The charge in mid-gap is +3 in r²SCAN, +3 in HSE06, +1 in rev-vdW-DF2.", "r²SCAN": {"program": "VASP, shifted towards our DFT code", "charge": 3, "energy_eV": 6.68}, "HSE06": {"program": "our DFT code", "charge": 3, "energy_eV": 6.46, "by_charge_with_fermi_level_at_valence_band_top_eV": {"+5": -10.43, "+3": -4.41, "+1": 3.13, "−1": 11.49, "−3": 22.33, "−5": 36.54}}, "rev-vdW-DF2": {"program": "VASP, shifted towards our DFT code", "charge": 1, "energy_eV": 6.6}, "agreement": {"on_the_sign": "they agree", "spread_eV": 0.22, "spread_as_percent_of_the_mean_size": 3}}, "explaining_quantities": {"about": "These are for the first supercell, and the charges that came out stable, except those whose energy is only an estimate. Each functional relaxes from the last one's structure, and stops once it's predicted to gain under 8 meV more (16 in r²SCAN, after its first step), so distances may be a few hundredths of an Å off its own minimum, or still the last one's. One k-point can split bonds that should be equal, by as much as 6% for a soft centre in a narrow gap, and so a splitting of that size doesn't show a real distortion. A guest's move off its site may be false too. Orbitals are Kohn–Sham ones at the supercell's one k-point, which misses the band edges, and count from that functional's own valence-band top with no correction for the cell's charge, so they aren't transition levels. The nearest atoms needn't all be bonded.", "host_band_edges_on_r²SCAN's_structure_with_the_mean_potentials_aligned": {"r²SCAN": {"valence_band_top_eV": 0.0, "conduction_band_bottom_eV": 5.95}, "HSE06": {"valence_band_top_eV": -0.82, "conduction_band_bottom_eV": 6.43}}, "host_static_permittivity_in_r²SCAN_principal_values": [11.6, 11.6, 11.6], "r²SCAN": {"moments_and_shares": "within VASP's atomic spheres", "by_charge": {"+5": {"nearest_atoms_Å": {"O": [1.5, 1.5, 1.6, 1.6]}, "largest_move_of_a_host_atom_Å": 1.8, "the_cell's_moment_μB": 0, "highest_filled_orbital": {"eV": -0.13, "percent_on_the_guest": 0}, "lowest_empty_orbital": {"eV": 5.71, "percent_on_the_guest": 1}}, "+3": {"nearest_atoms_Å": {"O": [1.54, 1.55, 1.85], "Si": [2.4]}, "largest_move_of_a_host_atom_Å": 1.93, "the_cell's_moment_μB": 0, "highest_filled_orbital": {"eV": 1.33, "percent_on_the_guest": 30}, "lowest_empty_orbital": {"eV": 5.61, "percent_on_the_guest": 14}}, "+1": {"nearest_atoms_Å": {"O": [1.59, 1.66, 2.47], "Si": [2.22]}, "largest_move_of_a_host_atom_Å": 1.54, "the_cell's_moment_μB": 0, "highest_filled_orbital": {"eV": 2.53, "percent_on_the_guest": 32}, "lowest_empty_orbital": {"eV": 5.7, "percent_on_the_guest": 0}}, "-1": {"nearest_atoms_Å": {"O": [1.63], "Si": [2.07], "Hf": [2.43, 2.54]}, "largest_move_of_a_host_atom_Å": 2.08, "the_cell's_moment_μB": 0, "highest_filled_orbital": {"eV": 1.97, "percent_on_the_guest": 37}, "lowest_empty_orbital": {"eV": 5.35, "percent_on_the_guest": 8}}, "-3": {"nearest_atoms_Å": {"Si": [2.13, 2.36], "Hf": [2.48, 2.65], "O": [2.58, 2.62, 2.64]}, "largest_move_of_a_host_atom_Å": 1.33, "the_cell's_moment_μB": 0, "highest_filled_orbital": {"eV": 2.4, "percent_on_the_guest": 34}, "lowest_empty_orbital": {"eV": 5.47, "percent_on_the_guest": 0}}, "-5": {"nearest_atoms_Å": {"Si": [2.12, 2.26], "Hf": [2.52, 2.58]}, "largest_move_of_a_host_atom_Å": 1.28, "the_cell's_moment_μB": 0, "highest_filled_orbital": {"eV": 4.74, "percent_on_the_guest": 1}, "lowest_empty_orbital": {"eV": 5.76, "percent_on_the_guest": 0}}}}, "HSE06": {"moments_and_shares": "Hirshfeld's and Voronoi's, in our DFT code", "by_charge": {"+5": {"nearest_atoms_Å": {"O": [1.5, 1.5, 1.6, 1.6]}, "largest_move_of_a_host_atom_Å": 1.8, "the_cell's_moment_μB": 0, "highest_filled_orbital": {"eV": -0.13, "percent_on_the_guest": 0}, "lowest_empty_orbital": {"eV": 7.01, "percent_on_the_guest": 2}}, "+3": {"nearest_atoms_Å": {"O": [1.54, 1.55, 1.83], "Si": [2.4]}, "largest_move_of_a_host_atom_Å": 1.92, "the_cell's_moment_μB": 0, "highest_filled_orbital": {"eV": 1.63, "percent_on_the_guest": 34}, "lowest_empty_orbital": {"eV": 6.9, "percent_on_the_guest": 12}}, "+1": {"nearest_atoms_Å": {"O": [1.59, 1.65, 2.44], "Si": [2.22]}, "largest_move_of_a_host_atom_Å": 1.54, "the_cell's_moment_μB": 0, "highest_filled_orbital": {"eV": 2.9, "percent_on_the_guest": 36}, "lowest_empty_orbital": {"eV": 6.98, "percent_on_the_guest": 0}}, "-1": {"nearest_atoms_Å": {"O": [1.63], "Si": [2.07], "Hf": [2.41, 2.54]}, "largest_move_of_a_host_atom_Å": 2.08, "the_cell's_moment_μB": 0, "highest_filled_orbital": {"eV": 2.33, "percent_on_the_guest": 47}, "lowest_empty_orbital": {"eV": 6.54, "percent_on_the_guest": 23}}, "-3": {"nearest_atoms_Å": {"Si": [2.13, 2.35], "Hf": [2.48, 2.65], "O": [2.6, 2.6, 2.62, 2.66]}, "largest_move_of_a_host_atom_Å": 1.33, "the_cell's_moment_μB": 0, "highest_filled_orbital": {"eV": 2.83, "percent_on_the_guest": 45}, "lowest_empty_orbital": {"eV": 6.67, "percent_on_the_guest": 12}}, "-5": {"nearest_atoms_Å": {"Si": [2.12, 2.27], "Hf": [2.51, 2.56]}, "largest_move_of_a_host_atom_Å": 1.28, "the_cell's_moment_μB": 0, "highest_filled_orbital": {"eV": 5.39, "percent_on_the_guest": 11}, "lowest_empty_orbital": {"eV": 6.99, "percent_on_the_guest": 10}}}}, "DD-RSH-CAM": {"moments_and_shares": "Hirshfeld's and Voronoi's, in our DFT code", "by_charge": {"+5": {"nearest_atoms_Å": {"O": [1.49, 1.49, 1.58, 1.58]}, "largest_move_of_a_host_atom_Å": 1.81, "the_cell's_moment_μB": 0, "highest_filled_orbital": {"eV": -0.12, "percent_on_the_guest": 0}, "lowest_empty_orbital": {"eV": 8.67, "percent_on_the_guest": 1}}, "+3": {"nearest_atoms_Å": {"O": [1.53, 1.54, 1.8], "Si": [2.4]}, "largest_move_of_a_host_atom_Å": 1.93, "the_cell's_moment_μB": 0, "highest_filled_orbital": {"eV": 2.02, "percent_on_the_guest": 36}, "lowest_empty_orbital": {"eV": 8.59, "percent_on_the_guest": 9}}, "+1": {"nearest_atoms_Å": {"O": [1.58, 1.64, 2.44], "Si": [2.23]}, "largest_move_of_a_host_atom_Å": 1.55, "the_cell's_moment_μB": 0, "highest_filled_orbital": {"eV": 3.45, "percent_on_the_guest": 38}, "lowest_empty_orbital": {"eV": 8.63, "percent_on_the_guest": 0}}, "-1": {"nearest_atoms_Å": {"O": [1.61], "Si": [2.08], "Hf": [2.43, 2.55]}, "largest_move_of_a_host_atom_Å": 2.07, "the_cell's_moment_μB": 0, "highest_filled_orbital": {"eV": 2.81, "percent_on_the_guest": 49}, "lowest_empty_orbital": {"eV": 8.21, "percent_on_the_guest": 23}}, "-3": {"nearest_atoms_Å": {"Si": [2.13, 2.4], "Hf": [2.49, 2.64], "O": [2.59, 2.6, 2.63]}, "largest_move_of_a_host_atom_Å": 1.38, "the_cell's_moment_μB": 0, "highest_filled_orbital": {"eV": 3.44, "percent_on_the_guest": 48}, "lowest_empty_orbital": {"eV": 8.37, "percent_on_the_guest": 11}}, "-5": {"nearest_atoms_Å": {"Si": [2.12, 2.3], "Hf": [2.54, 2.55], "O": [2.64, 2.64]}, "largest_move_of_a_host_atom_Å": 1.31, "the_cell's_moment_μB": 0, "highest_filled_orbital": {"eV": 6.12, "percent_on_the_guest": 11}, "lowest_empty_orbital": {"eV": 8.67, "percent_on_the_guest": 9}}}}}, "structure": {"host": {"relaxed_in": "r²SCAN", "relaxed_by": "our DFT code", "origin_choice": 2, "cell": {"a": 6.581, "c": 5.971}, "sites": [["Hf", "4a", 0, 0.75, 0.125], ["Si", "4b", 0, 0.25, 0.375], ["O", "16h", 0, 0.0654, 0.1948]], "starting_structure": "a measured one from the Crystallography Open Database"}, "defect_in_r²SCAN": {"supercell_vectors_Å": [[6.581, -6.581, 5.971], [6.581, 6.581, 5.971], [-6.581, -6.581, 5.971]], "the_16_nearest_atoms_from_the_guest_by_charge_Å": {"+5": [["O", 1.05, 0.02, 1.06], ["O", 0.02, 1.05, -1.06], ["O", 0.05, -1.5, -0.55], ["O", -1.5, 0.05, 0.55], ["Si", 1.44, -1.93, -1.55], ["Si", -1.93, 1.44, 1.55], ["O", -2.09, -0.73, -1.85], ["O", -0.73, -2.09, 1.85], ["Hf", -2.11, 1.4, -1.64], ["Hf", 1.4, -2.11, 1.64], ["Hf", -2.15, -2.15, 0.0], ["O", 1.47, -0.72, -2.59], ["O", -0.72, 1.47, 2.6], ["O", -2.0, 2.46, 0.33], ["O", 2.46, -2.0, -0.33], ["O", 2.59, 1.5, -1.16]], "+3": [["O", -0.13, 0.05, 1.53], ["O", 0.98, -1.03, -0.62], ["O", 1.14, 1.37, -0.49], ["Si", -2.15, 0.16, -1.05], ["O", -1.05, 0.18, -2.31], ["O", -2.37, -1.1, 0.01], ["O", -2.37, 1.38, 0.04], ["Si", 2.42, 1.49, 0.53], ["O", 2.39, 0.35, 1.61], ["Hf", 1.05, 0.11, -2.75], ["Hf", -2.35, 0.15, 1.95], ["O", -0.2, -3.11, 0.84], ["Hf", 1.02, -3.17, -1.05], ["O", -0.14, 3.49, 0.78], ["Hf", 1.06, 0.13, 3.43], ["O", -1.04, -3.13, -1.49]], "+1": [["O", -0.4, -0.45, 1.47], ["O", 0.77, -1.17, -0.89], ["Si", 1.95, 1.05, 0.17], ["O", 1.5, 1.37, -1.4], ["Si", -2.25, -0.04, -1.25], ["O", 2.28, 0.05, 1.43], ["O", -1.16, -0.04, -2.51], ["O", -2.46, -1.31, -0.22], ["O", -2.58, 1.17, -0.19], ["Hf", -2.48, -0.11, 1.74], ["Hf", 0.94, -0.03, -2.91], ["O", -0.3, 3.2, 0.49], ["Hf", 0.9, -0.13, 3.2], ["O", -0.35, -3.35, 0.62], ["O", 0.71, 1.94, 2.76], ["O", 2.08, 2.73, 0.67]], "-1": [["O", 1.6, -0.02, -0.32], ["Si", -0.44, -1.64, -1.18], ["Hf", -0.5, 2.3, 0.59], ["Hf", -0.37, -1.33, 2.13], ["O", -0.46, 0.78, 2.53], ["O", -0.52, -2.69, 0.03], ["O", 1.7, -1.4, 1.68], ["O", 0.8, 2.24, -1.42], ["O", 1.59, 2.16, 0.98], ["O", 0.78, -1.65, -2.24], ["O", -1.67, 2.13, -1.39], ["Si", 2.84, -1.12, 0.43], ["O", -1.69, -1.5, -2.18], ["O", -2.44, -1.27, 1.58], ["Si", -0.43, 2.03, -2.44], ["O", -2.52, 2.01, 0.95]], "-3": [["Si", -1.34, 1.32, 1.0], ["Si", 1.95, 1.25, -0.45], ["Hf", -1.32, -2.03, -0.5], ["O", -2.51, 0.58, -0.15], ["O", 0.92, 1.73, -1.73], ["O", 0.79, -2.33, -0.97], ["Hf", -1.29, 1.32, -1.89], ["O", 2.57, 0.19, 0.74], ["O", -0.11, 1.59, 2.25], ["O", -0.09, -2.35, 1.47], ["Hf", 1.92, -1.88, 0.99], ["O", -1.4, -0.76, -2.41], ["O", -1.27, 2.66, 0.01], ["O", 1.97, 2.54, 0.62], ["O", -2.48, -1.92, 1.41], ["Si", 2.0, -2.03, -1.99]], "-5": [["Si", -1.47, 1.26, 0.85], ["Si", 1.89, 1.04, -0.69], ["Hf", -1.39, -2.0, -0.65], ["Hf", 1.79, -1.71, 0.7], ["O", -2.58, 0.53, -0.35], ["O", 0.82, 1.62, -1.95], ["O", -0.27, 1.66, 2.1], ["O", -0.2, -2.36, 1.28], ["O", 0.62, -2.38, -1.18], ["O", 2.69, 0.22, 0.6], ["Hf", -1.35, 1.31, -2.04], ["O", -1.37, 2.61, -0.18], ["O", -1.44, -0.75, -2.58], ["O", 1.86, 2.46, 0.36], ["Hf", 1.85, 1.3, 2.19], ["Si", -1.38, -2.03, 2.32]]}}}, "notes": {"on all the methods": ["Charges from +5 to −5 were calculated, in a supercell of 96 atoms whose images lie 11.1 Å apart. There, at one mean-value k-point, away from Γ, VASP relaxed 185 defect structures with PBEsol, and then, with r²SCAN, the best at each charge that the defect held. A relaxation stops, often at its first step in the second functional, once it is predicted to gain under 4 meV more in the first or 8 meV in the second (16 after its first step), and that gain is counted. One that runs out of steps may have up to 50 meV left. The size correction (after Kumagai and Oba) uses a static permittivity of 11.6. Of the structures in PBEsol, 108 began from random places, at charges of +5, +3, +1, 0, −1, −2, −3, −4 and −5. Where PBEsol left other forms near the best there, the lowest few were relaxed in r²SCAN too. Last, 18 in PBEsol began from the best structure of a nearby charge. That stage, with its finds carried to nearby charges, lowered the first supercell's own state by 0.27 eV at +3, 1.12 eV at +2, 0.53 eV at +1 and 0.05 eV at 0. Since the first supercell's size can decide between close structures, three more of them, at charges of −3, −4 and −5, were relaxed in r²SCAN in a larger one too. No clearly lower state came of that. After all that, two more structures were supplied, since other runs of ours suggested a lower state or a further stable charge. At +5 and −1 there were two that we had reached by relaxations, at this charge or others, from a structure that a separate search of ours by DFT had found for the same defect in another supercell. Each was relaxed in r²SCAN in the first supercell and, if it was sound there, in the larger one, which decides. That lowered r²SCAN's own state by 0.64 eV at +5 and 0.39 eV at −1. Each form that we had reached so was also tried in PBEsol at any nearby charge where it seemed promising, and only the best were supplied.", "But for what was supplied, only its likeliest places and some random ones were calculated, so a lower one may have been missed.", "A guest that takes a host atom's site, and leaves that atom between the others, can count as this defect too, but the search often misses such forms. The values aren't compared with those of the two as separate defects, which may cost less.", "At a charge of −1 it has in effect taken one O's site in the first supercell, so the atom without a site is the host's.", "Only the nearest neighbours are listed, so longer bonds may be left out.", "Every value leaves out spin–orbit coupling, which in r²SCAN hardly changes the host's gap.", "The host was relaxed with its symmetry kept. On a coarser k-mesh that both codes took, VASP's gap with the supercell's PAW files differs from our DFT code's in HSE06 by −0.108 eV (−1.5%), and in DD-RSH-CAM by −0.195 eV (−2.2%). The conduction-band bottom is set by our DFT code's gap, so depths below it from VASP's cells would change by as much against VASP's own.", "DD-RSH-CAM's share of exact exchange comes from the electronic permittivity in r²SCAN, and wasn't made self-consistent. Fitted to the screening in the random-phase approximation on r²SCAN's bands, its inverse range is 1.49 Å⁻¹.", "The search can still miss a lower structure. In 91 settled defects of a random sample, twelve further random starting structures at each charge that they held lowered the least energy at some Fermi level by over 0.1 eV in 11, in r²SCAN's first supercell. The median of those falls was 0.4 eV (17% of the gap), and the largest 1.9 eV. Counting unstable charges too, 27 of 424 states fell by over 0.1 eV. This record's values include no such further random structures.", "At a charge of +3 and 0, the stage with random starts replaced the search's earlier state, for a gain of under 0.5 eV. That earlier state didn't go on to any larger supercell or hybrid, where it could be the lower. ", "To scale any error here, 0.1 eV is 1.4% of this crystal's gap in HSE06. The tests and other runs of ours that the methods' notes cite mostly used earlier builds of the programs."], "on r²SCAN": ["Aligned by the mean electrostatic potential, HSE06's valence-band top lies 0.82 eV below r²SCAN's, and its conduction-band bottom 0.48 eV above r²SCAN's, whose gap is 5.95 eV with the supercell's settings. Unless it is said below, a deep level stays put while those edges move, so its depth changes by that edge's shift.", "With r²SCAN, VASP also relaxed the states that are stable or nearly so in a larger supercell, of 252 atoms whose images lie 14.5 Å apart, and corrected them likewise. That changed their energies by +0.06 eV at +5, +0.22 eV at +4, +0.22 eV at +3, +0.07 eV at +2, −0.01 eV at +1, −0.11 eV at 0, −0.23 eV at −1, +0.05 eV at −2, −0.06 eV at −3, −0.05 eV at −4 and −0.26 eV at −5. The results include those changes, while the structures and the relaxation that follows a capture are the first cell's. Any other charge takes the change of the nearest one that was repeated. Counting from the valence-band top, the first cell alone gave (+5/+3) at 2.82 eV; (+3/+1) at 3.82 eV; (+1/−1) at 4.17 eV; (−1/−3) at 5.29 eV; (−3/−4) at 7.03 eV; (−4/−5) at 7.20 eV. A still larger cell might move (+3/+1), (+1/−1) and the formation energy by up to as much again, either way.", "The level (+5/+3) takes more than one electron at once (negative U), and there the charge +4 lies 0.91 eV higher. The level (+3/+1) takes more than one electron at once (negative U), and there the charge +2 lies 0.26 eV higher. The level (+1/−1) takes more than one electron at once (negative U), and there the charge 0 lies 0.39 eV higher. The level (−1/−3) takes more than one electron at once (negative U), and there the charge −2 lies 0.64 eV higher. The level (−3/−5) takes more than one electron at once, but there the charge −4 lies 0.02 eV higher, so near that a negative U isn't shown.", "At a charge of −3, it has 2 Si at 2.13 to 2.36 Å, 3 Hf at 2.48 to 2.86 Å and 1 O at 2.58 Å, and one O atom has moved 1.3 Å away from it. At a charge of −1, it has 1 O at 1.63 Å, and one O atom has moved 2.1 Å off its site. At a charge of −5, it has 2 Si at 2.12 to 2.26 Å and 3 Hf at 2.52 to 2.77 Å, and one O atom has moved 1.3 Å away from it. At a charge of +1, it has 2 O at 1.59 to 1.66 Å, and one Si atom has moved 1.5 Å away from it. At a charge of +3, it has 3 O at 1.54 to 1.85 Å, and one Si atom has moved 1.9 Å away from it.", "At a charge of −1 the defect can capture a hole from the valence-band top, which frees 3.68 eV. The atoms then rearrange, by 11.7 amu^½ Å in mass-weighted distance, and give 1.55 eV to phonons, so the emission peaks at 2.13 eV. Of that relaxation, 0.35 eV is the correction for the cell's size, mostly for the ions' polarisation beyond it. The motion and its forces are only those within the cell. An atom moves by 1.5 Å or more, even to the nearest copy of the final structure. Any error in HSE06's gap passes into these energies. So this capture's relaxation may include a step from one well to another, which one pair of parabolas doesn't describe, and no phonon energy, Huang–Rhys factor, barrier or width is given. This capture is at the level (0/−1), 3.68 eV above the valence-band top and 3.57 eV below the conduction-band bottom. That isn't among the levels above, since the state at a charge of 0 misses being stable by 0.39 eV where it comes nearest. In that state, with one unpaired electron and 47% of the atoms' spin on one P, it has 1 O at 1.70 Å and 1 Si at 2.07 Å, and one O atom has moved 0.7 Å away from it. The hole is taken from its band's edge, though by this method it first traps itself in this crystal, by 0.36 eV, which would lower the zero-phonon line by as much. In our tests of an earlier version of this method in GaN, emission peaks were 0.15 to 0.9 eV too low, or 4 to 26% of its gap.", "At a charge of +5 at least one starting structure didn't settle, or moved atoms too far out for this cell, and is left out. That near the conduction-band bottom, and at so high a charge, (−3/−5) may not lie in the gap at all, given the error of the correction for the cell's size. At a charge of +5 the correction for the cell's size is 4.5 eV. It takes the charge as a point, and hasn't been tested here at so high a charge, so what rests on that state is less sure than usual. The study stops at a charge of −5, though the defect may have room for more electrons. So a level may be missing, and the formation energy too high where the Fermi level is high.", "With the Fermi level less than 2.00 eV above the valence-band top, or less than 0.02 eV below the conduction-band bottom, its energy is below zero, so it would form until it had pushed the Fermi level back.", "The size correction reaches 4.5 eV in the first supercell, so the energy at a charge of +5, +4, +3 and −5 is less sure. The level (−3/−5) lies inside r²SCAN's own conduction band, and would leave the gap if it moved with that edge to HSE06's. By this method, the last electron at a charge of −5 is bound hardly more deeply, if at all, than one that traps itself in the perfect crystal, which gains 0.55 eV with its self-interaction avoided. So it may belong or pass to the host, and that charge may not be stable. Its structure at a charge of +5 isn't described here, and may differ by bonds that are broken or made. HSE06 often makes so wide a gap too narrow, by a few tenths of an eV or, in the widest, by over 2 eV, so levels may lie further from one edge or both than is given, and one just inside the true gap may be missed. The edges' error also passes into the formation energies of charged states, and of those with a shallow or localised carrier.", "The chemical potentials rest on energies at 0 K in r²SCAN, by our DFT code, of the elements, the host and any competing phases, each relaxed within its symmetry and searched for lower magnetic states in small cells. Those phases were picked from lists of known and predicted crystals by earlier calculations and learned potentials' estimates, so one may have been missed. Unmeasured cells that seem to be only the host with a little of the guest weren't counted."], "on HSE06": ["Our DFT code then relaxed the perfect cell and 14 of the defect's structures in HSE06, on the same lattice. The perfect cell's atoms moved by up to 0.01 Å, which gained 0.07 eV, and the defect's structures were given the same moves beforehand. The valence-band top and the gap of 7.24 eV are HSE06's by our DFT code for the crystal's own cell, whose atoms were relaxed likewise, but on a k-mesh and with its symmetry kept. That hardly changed the gap.", "At each structure's end our DFT code searched for a lower electronic state, with the net spin free. The atoms were held in that search, so it can miss a state that is lower only once they have moved. For the states that count it found none more than 0.03 eV lower.", "Last, this hybrid relaxed the defect straight from each supplied structure. At +5 and −1 that gave the state that counts, whose gain on relaxing is from there.", "With r²SCAN, VASP also relaxed the states that are stable or nearly so in a larger supercell, of 252 atoms whose images lie 14.5 Å apart, and corrected them likewise. That changed their energies by +0.06 eV at +5, +0.22 eV at +4, +0.22 eV at +3, +0.07 eV at +2, −0.01 eV at +1, −0.11 eV at 0, −0.23 eV at −1, +0.05 eV at −2, −0.06 eV at −3, −0.05 eV at −4 and −0.26 eV at −5. HSE06 wasn't run in that cell, and its energies at those charges are given the same changes. A still larger cell might move a level by up to as much again, either way. Any other charge takes the change of the nearest one that was repeated.", "As the Fermi level rises through the gap, the defect's charge goes from +5 to +3, then +1, then −1, then −3, then −5. (+5/+3) lies 3.01 eV above the valence-band top and 4.23 eV below the conduction-band bottom. It takes more than one electron at once (negative U), and there the charge +4 lies 1.05 eV higher. (+3/+1) lies 3.77 eV above the valence-band top and 3.48 eV below the conduction-band bottom. It takes more than one electron at once (negative U), and there the charge +2 lies 0.35 eV higher. (+1/−1) lies 4.18 eV above the valence-band top and 3.06 eV below the conduction-band bottom. It takes more than one electron at once (negative U), and there the charge 0 lies 0.52 eV higher. (−1/−3) lies 5.42 eV above the valence-band top and 1.82 eV below the conduction-band bottom. It takes more than one electron at once (negative U), and there the charge −2 lies 0.71 eV higher. (−3/−5) lies 7.10 eV above the valence-band top and 0.14 eV below the conduction-band bottom. It takes more than one electron at once, but there the charge −4 lies 0.05 eV higher, so near that a negative U isn't shown.", "Counting from the valence-band top, the study from r²SCAN's energies, in the same gap, has (+5/+3) at 2.90 eV; (+3/+1) at 3.70 eV; (+1/−1) at 4.07 eV; (−1/−3) at 5.37 eV; (−3/−5) at 7.02 eV.", "At a charge of −3, it has 2 Si at 2.13 to 2.35 Å, 3 Hf at 2.48 to 2.85 Å and 2 O at 2.60 Å, and one O atom has moved 1.3 Å away from it. At a charge of −1, it has 1 O at 1.63 Å, and one O atom has moved 2.1 Å off its site. At a charge of −5, it has 2 Si at 2.12 to 2.27 Å and 3 Hf at 2.51 to 2.76 Å, and one O atom has moved 1.3 Å away from it. At a charge of +1, it has 2 O at 1.59 to 1.65 Å, and one Si atom has moved 1.5 Å away from it. At a charge of +3, it has 3 O at 1.54 to 1.83 Å, and one Si atom has moved 1.9 Å away from it.", "The defect's own relaxation in HSE06 gained 0.02 eV at +5, 0.02 eV at +4, 0.02 eV at +3, 0.03 eV at +2, 0.03 eV at +1, 0.03 eV at 0, 0.02 eV at −1, 0.02 eV at −2, 0.03 eV at −3, 0.03 eV at −4 and 0.04 eV at −5.", "The following capture's numbers are only for information, and aren't settled, since one of its two states isn't counted as stable. At a charge of +2 the defect can capture an electron from the conduction-band bottom, which frees 3.82 eV. The atoms then move, by 2.2 amu^½ Å in mass-weighted distance, and give 1.32 eV to phonons, so the emission peaks at 2.51 eV. Of that relaxation, 0.32 eV is the correction for the cell's size, mostly for the ions' polarisation beyond it. The motion and its forces are only those within the cell. By the forces that set off that motion, the phonons' mean energy is 82 meV, and so the Huang–Rhys factor is 16. That makes the band 0.77 eV wide at half its height in the cold, and 0.81 eV at 300 K. The two states' parabolas cross 1.2 eV up, which is the classical barrier to capture without light. Any error in HSE06's gap passes into these energies. This capture is at the level (+2/+1), 3.42 eV above the valence-band top and 3.82 eV below the conduction-band bottom. That isn't among the levels above, since the state at a charge of +2 misses being stable by 0.35 eV where it comes nearest. In that state, with one unpaired electron and 41% of the atoms' spin on one P, it has 2 O at 1.55 to 1.59 Å, and one Si atom has moved 1.7 Å away from it.", "At a charge of +5 at least one starting structure didn't settle, or moved atoms too far out for this cell, and is left out. That near the conduction-band bottom, and at so high a charge, (−3/−5) may not lie in the gap at all, given the error of the correction for the cell's size. At a charge of +5 the correction for the cell's size is 3.5 eV. It takes the charge as a point, and hasn't been tested here at so high a charge, so what rests on that state is less sure than usual. The study stops at a charge of −5, though the defect may have room for more electrons. So a level may be missing where the Fermi level is high.", "In the study in r²SCAN, the last electron at a charge of −5 is bound hardly more deeply, if at all, than one that traps itself in the perfect crystal, which gains 0.55 eV with its self-interaction avoided. So it may belong or pass to the host, and that charge may not be stable. HSE06 often makes so wide a gap too narrow, by a few tenths of an eV or, in the widest, by over 2 eV, so levels may lie further from one edge or both than is given, and one just inside the true gap may be missed."], "on DD-RSH-CAM": ["Our DFT code then relaxed the perfect cell and 14 of the defect's structures in DD-RSH-CAM, on the same lattice. The perfect cell's atoms moved by up to 0.01 Å, which gained 0.30 eV, and the defect's structures were given the same moves beforehand. The valence-band top and the gap of 8.89 eV are DD-RSH-CAM's by our DFT code for the crystal's own cell, whose atoms were relaxed likewise, but on a k-mesh and with its symmetry kept. That narrowed the gap by 0.03 eV. DD-RSH-CAM's share of exact exchange falls from 100% at short range to 27% at long range, which is the inverse of the crystal's electronic permittivity, and is half way between at 0.3 Å. Where a band edge is made of d levels whose shell isn't full, DD-RSH-CAM's gap can be far too wide: by 1 to 3 eV in the monoxides from MnO to NiO (Liu et al., 2020, J. Phys.: Condens. Matter 32, 015502). In our tests it is 0.7 eV too wide in TiO₂, whose shell is empty, and in LiCoO₂, whose cobalt has no moment, it is 6.5 eV where HSE06 gives 4.2.", "At each structure's end our DFT code searched for a lower electronic state, with the net spin free. The atoms were held in that search, so it can miss a state that is lower only once they have moved. For the states that count it found none more than 0.03 eV lower.", "Last, this hybrid relaxed the defect straight from each supplied structure. At +5 and −1 that gave the state that counts, whose gain on relaxing is from there.", "With r²SCAN, VASP also relaxed the states that are stable or nearly so in a larger supercell, of 252 atoms whose images lie 14.5 Å apart, and corrected them likewise. That changed their energies by +0.06 eV at +5, +0.22 eV at +4, +0.22 eV at +3, +0.07 eV at +2, −0.01 eV at +1, −0.11 eV at 0, −0.23 eV at −1, +0.05 eV at −2, −0.06 eV at −3, −0.05 eV at −4 and −0.26 eV at −5. DD-RSH-CAM wasn't run in that cell, and its energies at those charges are given the same changes. A still larger cell might move a level by up to as much again, either way. Any other charge takes the change of the nearest one that was repeated.", "As the Fermi level rises through the gap, the defect's charge goes from +5 to +3, then +1, then −1, then −3, then −5. (+5/+3) lies 4.30 eV above the valence-band top and 4.59 eV below the conduction-band bottom. It takes more than one electron at once (negative U), and there the charge +4 lies 1.26 eV higher. (+3/+1) lies 4.93 eV above the valence-band top and 3.96 eV below the conduction-band bottom. It takes more than one electron at once (negative U), and there the charge +2 lies 0.35 eV higher. (+1/−1) lies 5.31 eV above the valence-band top and 3.58 eV below the conduction-band bottom. It takes more than one electron at once (negative U), and there the charge 0 lies 0.55 eV higher. (−1/−3) lies 6.68 eV above the valence-band top and 2.21 eV below the conduction-band bottom. It takes more than one electron at once (negative U), and there the charge −2 lies 0.85 eV higher. (−3/−5) lies 8.30 eV above the valence-band top and 0.59 eV below the conduction-band bottom. It takes more than one electron at once, but there the charge −4 lies 0.05 eV higher, so near that a negative U isn't shown.", "Counting from the valence-band top, the study from r²SCAN's energies, in HSE06's gap of 7.2 eV, has (+5/+3) at 2.90 eV; (+3/+1) at 3.70 eV; (+1/−1) at 4.07 eV; (−1/−3) at 5.37 eV; (−3/−5) at 7.02 eV. That puts (+5/+3) 4.35 eV, (+3/+1) 3.54 eV, (+1/−1) 3.18 eV, (−1/−3) 1.87 eV and (−3/−5) 0.23 eV below HSE06's conduction-band bottom.", "At a charge of −3, it has 2 Si at 2.13 to 2.40 Å, 3 Hf at 2.49 to 2.91 Å and 2 O at 2.59 Å, and one O atom has moved 1.4 Å away from it. At a charge of −1, it has 1 O at 1.61 Å, and one O atom has moved 2.1 Å off its site. At a charge of −5, it has 2 Si at 2.12 to 2.30 Å and 3 Hf at 2.54 to 2.73 Å, and one O atom has moved 1.3 Å away from it. At a charge of +1, it has 2 O at 1.58 to 1.64 Å, and one Si atom has moved 1.6 Å away from it. At a charge of +3, it has 3 O at 1.53 to 1.80 Å, and one Si atom has moved 1.9 Å away from it.", "The defect's own relaxation in DD-RSH-CAM gained 0.08 eV at +5, 0.07 eV at +4, 0.06 eV at +3, 0.06 eV at +2, 0.05 eV at +1, 0.11 eV at 0, 0.04 eV at −1, 0.03 eV at −2, 0.06 eV at −3, 0.07 eV at −4 and 0.09 eV at −5.", "The following capture's numbers are only for information, and aren't settled, since one of its two states isn't counted as stable. At a charge of +1 the defect can capture a hole from the valence-band top, which frees 4.59 eV. The atoms then move, by 2.2 amu^½ Å in mass-weighted distance, and give 1.50 eV to phonons, so the emission peaks at 3.09 eV. Of that relaxation, 0.41 eV is the correction for the cell's size, mostly for the ions' polarisation beyond it. The motion and its forces are only those within the cell. By the forces that set off that motion, the phonons' mean energy is 85 meV, and so the Huang–Rhys factor is 18. That makes the band 0.84 eV wide at half its height in the cold, and 0.87 eV at 300 K. The two states' parabolas cross 1.6 eV up, which is the classical barrier to capture without light. Any error in DD-RSH-CAM's gap passes into these energies. This capture is at the level (+2/+1), 4.59 eV above the valence-band top and 4.31 eV below the conduction-band bottom. That isn't among the levels above, since the state at a charge of +2 misses being stable by 0.35 eV where it comes nearest. In that state, with one unpaired electron and 43% of the atoms' spin on one P, it has 2 O at 1.54 to 1.57 Å, and one Si atom has moved 1.7 Å away from it.", "At a charge of +5 at least one starting structure didn't settle, or moved atoms too far out for this cell, and is left out. At a charge of +5 the correction for the cell's size is 3.4 eV. It takes the charge as a point, and hasn't been tested here at so high a charge, so what rests on that state is less sure than usual. The study stops at a charge of −5, though the defect may have room for more electrons. So a level may be missing where the Fermi level is high.", "In the study in r²SCAN, the last electron at a charge of −5 is bound hardly more deeply, if at all, than one that traps itself in the perfect crystal, which gains 0.55 eV with its self-interaction avoided. So it may belong or pass to the host, and that charge may not be stable."]}, "run_times": ["HSE06 single point, with a search for lower states, in our DFT code, 2 runs (96 to 97 atoms): 356 to 658 s each on 8 vCPUs (AMD EPYC, Intel Xeon).", "HSE06 relaxation, with a search for lower states, in our DFT code, 13 runs (96 to 97 atoms): 410 to 5,938 s each on 8 vCPUs (AMD EPYC, Intel Xeon).", "HSE06 band edges of the host in our DFT code (12 atoms): 18 s on 16 vCPUs (AMD EPYC).", "HSE06 relaxation of the host's own cell in our DFT code (12 atoms): 39 s on 8 vCPUs (AMD EPYC).", "HSE06 band edges of the host in our DFT code (12 atoms): 88 s on 8 vCPUs (Intel Xeon).", "DD-RSH-CAM single point, with a search for lower states, in our DFT code, 2 runs (96 to 97 atoms): 830 to 839 s each on 8 vCPUs (AMD EPYC).", "DD-RSH-CAM relaxation, with a search for lower states, in our DFT code, 13 runs (96 to 97 atoms): 620 to 8,327 s each on 8 vCPUs (AMD EPYC, Intel Xeon).", "DD-RSH-CAM band edges of the host in our DFT code (12 atoms): 33 s on 16 vCPUs (AMD EPYC).", "DD-RSH-CAM relaxation of the host's own cell in our DFT code (12 atoms): 637 s on 8 vCPUs (Intel Xeon).", "DD-RSH-CAM band edges of the host in our DFT code (12 atoms): 148 s on 8 vCPUs (Intel Xeon).", "HSE06 relaxation, with a search for lower states, in our DFT code, 2 runs (97 atoms): 21 to 23 s each on one H100.", "DD-RSH-CAM relaxation, with a search for lower states, in our DFT code, 2 runs (97 atoms): 38 to 40 s each on one H100.", "HSE06 single point of a reference in our DFT code (4 atoms): 20 s on 8 vCPUs (AMD EPYC).", "r²SCAN single point, with a search for lower states, in our DFT code, 7 runs (96 to 97 atoms): 54 to 459 s each on 8 vCPUs (AMD EPYC, Intel Xeon).", "r²SCAN single point of a reference in our DFT code (4 atoms): 3 s on 8 vCPUs (AMD EPYC).", "G₀W₀ of the host in our DFT code (12 atoms): 10 s on 16 vCPUs (AMD EPYC).", "G₀W₀ of a doped supercell in our DFT code, 6 runs (97 atoms): 84 to 288 s each on 16 vCPUs (AMD EPYC, AMD EPYC 9755, Intel Xeon)."]}